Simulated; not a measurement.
{"material": "amorphous LaPO₄ on GaN", "family": "amorphous insulators on GaN and silicon carbide", "design": {"channel": "GaN", "host": "P", "guest": "La", "share": 0.5, "nitrogen": 0}, "what": "one periodic stack of amorphous LaPO₄ and GaN(0001), with two interfaces", "formula": "Ga120La18H18N120O81P18", "method": "Quenched from the melt with the learned potential PET-MAD, and partly relaxed in r²SCAN with the channel's inner planes held. The barriers use this stack's line-up, HSE06 edges for the channel, and dielectric-dependent PBE0 edges for the vibrating glass. The channel is two mirrored halves, whose backs are capped with hydrogen and face each other across a gap.", "check_against_measurements": {"summary": "Barriers for holes were compared with 18 photoemission values from three groups, mostly of simple oxides on GaN. A change of insulator within one group's values was 0.63 eV off, against 1.03 eV for predicting no change, but among the metal oxides alone it was hardly better than predicting no change. Barriers for electrons failed the same check (1.6 eV off, no better than no change), and oxynitrides, the interface's own dipole and the other properties are unchecked.", "properties": {"barrier for holes": {"bar": "missed, with an error in a change of 0.63 eV, where 0.5 was allowed and predicting no change gives 1.03", "least_change_taken_as_resolved": "0.65 eV"}}, "failed": {"barrier for electrons": "an error in a change of 1.63 eV, against a bar of 0.50 and 1.60 for predicting no change"}}, "known_limit": "Against 12 measured cases on GaN and SiC, ten of this method's conduction edges were within about 0.8 eV, as often high as low. MgO's was about 3 eV too low, and that of an oxide of Al and Ti 1.5 eV too high. So a change in the barrier for electrons between insulators was no better than predicting none.", "caveats": ["By our own rule, a cell is partly crystallised if its cations' strongest Bragg peak is over half a perfect crystal's. Glassy ones have 0.15 to 0.4 of it, and some lie between.", "The hybrid's gaps of these glasses can miss those of real films by about 2 eV either way. Silica's is 9.9 eV against a measured 8.9 (Afanas'ev and Stesmans, 2000), and MgO's barriers on GaN are 2.3 eV for holes and 0.1 for electrons, against a measured 1.2 and 2.8 (Supardan and colleagues, 2019)."], "against_photoemission": "This very pair wasn't compared. In the check's La₂O₃ on GaN, the barrier for holes is 0.97 eV below one group's measured value. This design may miss by another amount.", "quench_ps": 14.1, "partly_crystallised": false, "strongest_bragg_peak_of_the_cations": 0.183, "barriers_ev": {"electrons": 3.221, "holes": 1.122}, "r2scan_gap_at_one_k_point_ev": 2.031, "largest_force_left_ev_angstrom": 0.088, "structure_from_learned_potential": {"lattice_angstrom": [[9.567, 5.524, 0.0], [-9.567, 5.524, 0.0], [0.0, 0.0, 47.811]], "sites_fractional": [["Ga", 0.9962, 0.4975, 0.5846], ["Ga", 0.1688, 0.8307, 0.5895], ["Ga", 0.0053, 0.0085, 0.59], ["Ga", 0.166, 0.3406, 0.5895], ["Ga", 0.3408, 0.6715, 0.584], ["Ga", 0.3311, 0.1681, 0.5893], ["Ga", 0.5001, 0.4998, 0.5881], ["Ga", 0.6677, 0.8386, 0.5847], ["Ga", 0.4981, 0.0013, 0.5837], ["Ga", 0.6611, 0.3335, 0.5852], ["Ga", 0.8333, 0.6707, 0.5799], ["Ga", 0.8315, 0.1704, 0.5846], ["N", 0.1663, 0.6643, 0.5741], ["N", 0.3285, 0.9991, 0.5739], ["N", 0.1677, 0.1737, 0.5747], ["N", 0.3353, 0.5015, 0.5738], ["N", 0.5026, 0.837, 0.5706], ["N", 0.4966, 0.3316, 0.5732], ["N", 0.6664, 0.6704, 0.5731], ["N", 0.8376, 0.0048, 0.5742], ["N", 0.665, 0.1694, 0.5723], ["N", 0.8301, 0.5015, 0.5726], ["N", 0.0032, 0.838, 0.575], ["N", 0.9986, 0.3344, 0.5723], ["Ga", 0.1669, 0.6671, 0.5325], ["Ga", 0.3321, 0.0005, 0.533], ["Ga", 0.1674, 0.1683, 0.5338], ["Ga", 0.333, 0.4989, 0.5329], ["Ga", 0.5002, 0.8338, 0.5309], ["Ga", 0.4984, 0.3322, 0.5327], ["Ga", 0.6644, 0.6664, 0.5317], ["Ga", 0.8351, 0.001, 0.5327], ["Ga", 0.6665, 0.1668, 0.5317], ["Ga", 0.8327, 0.4987, 0.5312], ["Ga", 0.003, 0.8366, 0.5326], ["Ga", 0.001, 0.3332, 0.532], ["N", 0.0, 0.5, 0.5191], ["N", 0.1667, 0.8333, 0.5191], ["N", 0.0, 0.0, 0.5191], ["N", 0.1667, 0.3333, 0.5191], ["N", 0.3333, 0.6667, 0.5191], ["N", 0.3333, 0.1667, 0.5191], ["N", 0.5, 0.5, 0.5191], ["N", 0.6667, 0.8333, 0.5191], ["N", 0.5, 0.0, 0.5191], ["N", 0.6667, 0.3333, 0.5191], ["N", 0.8333, 0.6667, 0.5191], ["N", 0.8333, 0.1667, 0.5191], ["Ga", 0.0, 0.5, 0.4782], ["Ga", 0.1667, 0.8333, 0.4782], ["Ga", 0.0, 0.0, 0.4782], ["Ga", 0.1667, 0.3333, 0.4782], ["Ga", 0.3333, 0.6667, 0.4782], ["Ga", 0.3333, 0.1667, 0.4782], ["Ga", 0.5, 0.5, 0.4782], ["Ga", 0.6667, 0.8333, 0.4782], ["Ga", 0.5, 0.0, 0.4782], ["Ga", 0.6667, 0.3333, 0.4782], ["Ga", 0.8333, 0.6667, 0.4782], ["Ga", 0.8333, 0.1667, 0.4782], ["N", 0.1667, 0.6667, 0.4648], ["N", 0.3333, 1.0, 0.4648], ["N", 0.1667, 0.1667, 0.4648], ["N", 0.3333, 0.5, 0.4648], ["N", 0.5, 0.8333, 0.4648], ["N", 0.5, 0.3333, 0.4648], ["N", 0.6667, 0.6667, 0.4648], ["N", 0.8333, 1.0, 0.4648], ["N", 0.6667, 0.1667, 0.4648], ["N", 0.8333, 0.5, 0.4648], ["N", 0.0, 0.8333, 0.4648], ["N", 1.0, 0.3333, 0.4648], ["Ga", 0.1667, 0.6667, 0.4239], ["Ga", 0.3333, 1.0, 0.4239], ["Ga", 0.1667, 0.1667, 0.4239], ["Ga", 0.3333, 0.5, 0.4239], ["Ga", 0.5, 0.8333, 0.4239], ["Ga", 0.5, 0.3333, 0.4239], ["Ga", 0.6667, 0.6667, 0.4239], ["Ga", 0.8333, 1.0, 0.4239], ["Ga", 0.6667, 0.1667, 0.4239], ["Ga", 0.8333, 0.5, 0.4239], ["Ga", 0.0, 0.8333, 0.4239], ["Ga", 1.0, 0.3333, 0.4239], ["N", 0.0, 0.5, 0.4105], ["N", 0.1667, 0.8333, 0.4105], ["N", 0.0, 0.0, 0.4105], ["N", 0.1667, 0.3333, 0.4105], ["N", 0.3333, 0.6667, 0.4105], ["N", 0.3333, 0.1667, 0.4105], ["N", 0.5, 0.5, 0.4105], ["N", 0.6667, 0.8333, 0.4105], ["N", 0.5, 0.0, 0.4105], ["N", 0.6667, 0.3333, 0.4105], ["N", 0.8333, 0.6667, 0.4105], ["N", 0.8333, 0.1667, 0.4105], ["Ga", 0.0, 0.5, 0.3696], ["Ga", 0.1667, 0.8333, 0.3696], ["Ga", 0.0, 0.0, 0.3696], ["Ga", 0.1667, 0.3333, 0.3696], ["Ga", 0.3333, 0.6667, 0.3696], ["Ga", 0.3333, 0.1667, 0.3696], ["Ga", 0.5, 0.5, 0.3696], ["Ga", 0.6667, 0.8333, 0.3696], ["Ga", 0.5, 0.0, 0.3696], ["Ga", 0.6667, 0.3333, 0.3696], ["Ga", 0.8333, 0.6667, 0.3696], ["Ga", 0.8333, 0.1667, 0.3696], ["N", 0.1667, 0.6667, 0.3562], ["N", 0.3333, 1.0, 0.3562], ["N", 0.1667, 0.1667, 0.3562], ["N", 0.3333, 0.5, 0.3562], ["N", 0.5, 0.8333, 0.3562], ["N", 0.5, 0.3333, 0.3562], ["N", 0.6667, 0.6667, 0.3562], ["N", 0.8333, 1.0, 0.3562], ["N", 0.6667, 0.1667, 0.3562], ["N", 0.8333, 0.5, 0.3562], ["N", 0.0, 0.8333, 0.3562], ["N", 1.0, 0.3333, 0.3562], ["H", 0.3333, 1.0, 0.3348], ["H", 0.1667, 0.1667, 0.3348], ["H", 0.3333, 0.5, 0.3348], ["H", 0.5, 0.8333, 0.3348], ["H", 0.6667, 0.6667, 0.3348], ["H", 0.6667, 0.1667, 0.3348], ["H", 0.8333, 0.5, 0.3348], ["H", 0.0, 0.8333, 0.3348], ["H", 1.0, 0.3333, 0.3348], ["Ga", 0.0262, 0.5033, 0.0009], ["Ga", 0.1658, 0.8353, 0.9989], ["Ga", 0.9927, 0.9899, 0.9988], ["Ga", 0.1668, 0.3235, 0.9976], ["Ga", 0.3157, 0.6517, 0.0003], ["Ga", 0.3366, 0.1678, 0.009], ["Ga", 0.5015, 0.5067, 0.0002], ["Ga", 0.6659, 0.8317, 0.0011], ["Ga", 0.5028, 0.9987, 0.0013], ["Ga", 0.6776, 0.3417, 0.9949], ["Ga", 0.8263, 0.6468, 0.0002], ["Ga", 0.8365, 0.1691, 0.0009], ["N", 0.1704, 0.6785, 0.0158], ["N", 0.3369, 0.0004, 0.0144], ["N", 0.1632, 0.1569, 0.0139], ["N", 0.3303, 0.4924, 0.0137], ["N", 0.4925, 0.8233, 0.012], ["N", 0.5064, 0.3382, 0.0109], ["N", 0.6687, 0.666, 0.0138], ["N", 0.8309, 0.9972, 0.0136], ["N", 0.6674, 0.1702, 0.0127], ["N", 0.849, 0.4914, 0.0131], ["N", 0.9912, 0.8226, 0.0123], ["N", 0.0085, 0.3306, 0.014], ["Ga", 0.1667, 0.6681, 0.0554], ["Ga", 0.3332, 0.9971, 0.0554], ["Ga", 0.1635, 0.1659, 0.055], ["Ga", 0.3322, 0.4986, 0.0541], ["Ga", 0.4984, 0.8311, 0.0539], ["Ga", 0.5043, 0.3368, 0.0545], ["Ga", 0.6677, 0.6673, 0.0545], ["Ga", 0.8333, 0.9998, 0.0543], ["Ga", 0.6675, 0.1684, 0.0536], ["Ga", 0.8359, 0.4983, 0.0538], ["Ga", 0.9988, 0.8317, 0.0535], ["Ga", 0.0013, 0.3334, 0.0543], ["N", 0.0, 0.5, 0.0677], ["N", 0.1667, 0.8333, 0.0677], ["N", 0.0, 0.0, 0.0677], ["N", 0.1667, 0.3333, 0.0677], ["N", 0.3333, 0.6667, 0.0677], ["N", 0.3333, 0.1667, 0.0677], ["N", 0.5, 0.5, 0.0677], ["N", 0.6667, 0.8333, 0.0677], ["N", 0.5, 0.0, 0.0677], ["N", 0.6667, 0.3333, 0.0677], ["N", 0.8333, 0.6667, 0.0677], ["N", 0.8333, 0.1667, 0.0677], ["Ga", 0.0, 0.5, 0.1086], ["Ga", 0.1667, 0.8333, 0.1086], ["Ga", 0.0, 0.0, 0.1086], ["Ga", 0.1667, 0.3333, 0.1086], ["Ga", 0.3333, 0.6667, 0.1086], ["Ga", 0.3333, 0.1667, 0.1086], ["Ga", 0.5, 0.5, 0.1086], ["Ga", 0.6667, 0.8333, 0.1086], ["Ga", 0.5, 0.0, 0.1086], ["Ga", 0.6667, 0.3333, 0.1086], ["Ga", 0.8333, 0.6667, 0.1086], ["Ga", 0.8333, 0.1667, 0.1086], ["N", 0.1667, 0.6667, 0.122], ["N", 0.3333, 1.0, 0.122], ["N", 0.1667, 0.1667, 0.122], ["N", 0.3333, 0.5, 0.122], ["N", 0.5, 0.8333, 0.122], ["N", 0.5, 0.3333, 0.122], ["N", 0.6667, 0.6667, 0.122], ["N", 0.8333, 1.0, 0.122], ["N", 0.6667, 0.1667, 0.122], ["N", 0.8333, 0.5, 0.122], ["N", 0.0, 0.8333, 0.122], ["N", 1.0, 0.3333, 0.122], ["Ga", 0.1667, 0.6667, 0.163], ["Ga", 0.3333, 1.0, 0.163], ["Ga", 0.1667, 0.1667, 0.163], ["Ga", 0.3333, 0.5, 0.163], ["Ga", 0.5, 0.8333, 0.163], ["Ga", 0.5, 0.3333, 0.163], ["Ga", 0.6667, 0.6667, 0.163], ["Ga", 0.8333, 1.0, 0.163], ["Ga", 0.6667, 0.1667, 0.163], ["Ga", 0.8333, 0.5, 0.163], ["Ga", 0.0, 0.8333, 0.163], ["Ga", 1.0, 0.3333, 0.163], ["N", 0.0, 0.5, 0.1764], ["N", 0.1667, 0.8333, 0.1764], ["N", 0.0, 0.0, 0.1764], ["N", 0.1667, 0.3333, 0.1764], ["N", 0.3333, 0.6667, 0.1764], ["N", 0.3333, 0.1667, 0.1764], ["N", 0.5, 0.5, 0.1764], ["N", 0.6667, 0.8333, 0.1764], ["N", 0.5, 0.0, 0.1764], ["N", 0.6667, 0.3333, 0.1764], ["N", 0.8333, 0.6667, 0.1764], ["N", 0.8333, 0.1667, 0.1764], ["Ga", 0.0, 0.5, 0.2173], ["Ga", 0.1667, 0.8333, 0.2173], ["Ga", 0.0, 0.0, 0.2173], ["Ga", 0.1667, 0.3333, 0.2173], ["Ga", 0.3333, 0.6667, 0.2173], ["Ga", 0.3333, 0.1667, 0.2173], ["Ga", 0.5, 0.5, 0.2173], ["Ga", 0.6667, 0.8333, 0.2173], ["Ga", 0.5, 0.0, 0.2173], ["Ga", 0.6667, 0.3333, 0.2173], ["Ga", 0.8333, 0.6667, 0.2173], ["Ga", 0.8333, 0.1667, 0.2173], ["N", 0.1667, 0.6667, 0.2307], ["N", 0.3333, 1.0, 0.2307], ["N", 0.1667, 0.1667, 0.2307], ["N", 0.3333, 0.5, 0.2307], ["N", 0.5, 0.8333, 0.2307], ["N", 0.5, 0.3333, 0.2307], ["N", 0.6667, 0.6667, 0.2307], ["N", 0.8333, 1.0, 0.2307], ["N", 0.6667, 0.1667, 0.2307], ["N", 0.8333, 0.5, 0.2307], ["N", 0.0, 0.8333, 0.2307], ["N", 1.0, 0.3333, 0.2307], ["H", 0.3333, 1.0, 0.252], ["H", 0.1667, 0.1667, 0.252], ["H", 0.3333, 0.5, 0.252], ["H", 0.5, 0.8333, 0.252], ["H", 0.6667, 0.6667, 0.252], ["H", 0.6667, 0.1667, 0.252], ["H", 0.8333, 0.5, 0.252], ["H", 0.0, 0.8333, 0.252], ["H", 1.0, 0.3333, 0.252], ["O", 0.4055, 0.3449, 0.9228], ["P", 0.5698, 0.692, 0.9436], ["O", 0.8907, 0.3038, 0.861], ["O", 0.5116, 0.8581, 0.6646], ["P", 0.5638, 0.1037, 0.9398], ["O", 0.5099, 0.9917, 0.9628], ["O", 0.6306, 0.2528, 0.9544], ["La", 0.8271, 0.4417, 0.7141], ["O", 0.6487, 0.8538, 0.6229], ["O", 0.5283, 0.4929, 0.6243], ["O", 0.926, 0.9469, 0.7371], ["O", 0.5099, 0.9804, 0.6217], ["La", 0.1836, 0.4867, 0.7602], ["O", 0.1664, 0.9809, 0.8534], ["P", 0.3964, 0.3453, 0.8908], ["O", 0.6846, 0.3293, 0.625], ["O", 0.3523, 0.1358, 0.7294], ["La", 0.3798, 0.9651, 0.8317], ["O", 0.8837, 0.614, 0.8186], ["O", 0.7781, 0.6281, 0.7313], ["O", 0.7461, 0.6434, 0.8622], ["O", 0.7293, 0.5222, 0.9701], ["La", 0.2919, 0.5678, 0.8461], ["P", 0.0197, 0.6819, 0.8016], ["O", 0.8604, 0.184, 0.964], ["O", 0.1205, 0.3532, 0.8113], ["O", 0.7474, 0.7971, 0.8224], ["La", 0.5133, 0.8296, 0.712], ["O", 0.3329, 0.1607, 0.6272], ["O", 0.5155, 0.0404, 0.7188], ["O", 0.8029, 0.3145, 0.8066], ["La", 0.6808, 0.4623, 0.9253], ["O", 0.371, 0.6179, 0.7973], ["O", 0.3028, 0.2883, 0.8194], ["O", 0.6229, 0.0371, 0.8498], ["O", 0.2893, 0.4485, 0.7226], ["P", 0.1276, 0.7185, 0.7104], ["O", 0.8521, 0.8028, 0.692], ["O", 0.3984, 0.1024, 0.6797], ["O", 0.3525, 0.5653, 0.6752], ["O", 0.1618, 0.8005, 0.6272], ["La", 0.8421, 0.0896, 0.8363], ["O", 0.1069, 0.5159, 0.8803], ["O", 0.6643, 0.8257, 0.9609], ["O", 0.7768, 0.4509, 0.7662], ["O", 0.0429, 0.0428, 0.6906], ["O", 0.4808, 0.8835, 0.7971], ["La", 0.7329, 0.4163, 0.8479], ["La", 0.2318, 0.4638, 0.9323], ["O", 0.9466, 0.4732, 0.6235], ["La", 0.1805, 0.9764, 0.6567], ["O", 0.2981, 0.1914, 0.8806], ["O", 0.3679, 0.7338, 0.7541], ["La", 0.729, 0.6552, 0.7812], ["P", 0.258, 0.4317, 0.6915], ["O", 0.6626, 0.6659, 0.924], ["O", 0.0133, 0.5412, 0.7886], ["O", 0.0579, 0.14, 0.8608], ["P", 0.1627, 0.2483, 0.8011], ["P", 0.8201, 0.3363, 0.6357], ["O", 0.2635, 0.3068, 0.6783], ["La", 0.4904, 0.3538, 0.6589], ["La", 0.0044, 0.1902, 0.657], ["O", 0.1869, 0.877, 0.9624], ["P", 0.7036, 0.7484, 0.8532], ["O", 0.8568, 0.4457, 0.8952], ["La", 0.1755, 0.6023, 0.653], ["La", 0.1574, 0.0214, 0.7558], ["O", 0.444, 0.0873, 0.9213], ["P", 0.4332, 0.2709, 0.8083], ["P", 0.5173, 0.8546, 0.6336], ["O", 0.3519, 0.7865, 0.8603], ["O", 0.3845, 0.7164, 0.6224], ["O", 0.0202, 0.0246, 0.628], ["O", 0.8279, 0.2083, 0.6237], ["O", 0.0001, 0.7692, 0.7791], ["O", 0.209, 0.2772, 0.7703], ["O", 0.1878, 0.2882, 0.9606], ["O", 0.4591, 0.7065, 0.9267], ["O", 0.2668, 0.7472, 0.6969], ["P", 0.8647, 0.3981, 0.7803], ["O", 0.6022, 0.6755, 0.708], ["O", 0.4804, 0.5645, 0.9632], ["P", 0.727, 0.6585, 0.7037], ["O", 0.1603, 0.7536, 0.8152], ["O", 0.9843, 0.312, 0.9108], ["O", 0.3638, 0.1414, 0.7897], ["O", 0.9963, 0.9928, 0.9608], ["O", 0.5868, 0.2893, 0.7067], ["O", 0.7676, 0.8888, 0.8705], ["P", 0.9613, 0.3932, 0.8873], ["P", 0.4622, 0.1376, 0.7097], ["O", 0.8332, 0.3354, 0.6669], ["O", 0.1036, 0.4011, 0.6867], ["O", 0.7111, 0.5478, 0.6828], ["O", 0.4971, 0.2336, 0.8331], ["O", 0.6641, 0.0821, 0.9208], ["O", 0.3304, 0.4323, 0.8823], ["O", 0.0754, 0.0108, 0.9015], ["O", 0.543, 0.6883, 0.8563], ["O", 0.1728, 0.5466, 0.9715], ["O", 0.0504, 0.0961, 0.8033], ["La", 0.2215, 0.062, 0.941], ["O", 0.5421, 0.3902, 0.8797], ["P", 0.4595, 0.7571, 0.7807], ["P", 0.9033, 0.9544, 0.706], ["P", 0.136, 0.0706, 0.8724], ["O", 0.1401, 0.3718, 0.6259], ["O", 0.1369, 0.8536, 0.72], ["O", 0.0195, 0.6483, 0.686], ["O", 0.9171, 0.3352, 0.7583], ["La", 0.5467, 0.8826, 0.8864], ["O", 0.0765, 0.6029, 0.7328], ["La", 0.8854, 0.0708, 0.9319], ["O", 0.7992, 0.9995, 0.6979], ["O", 0.5961, 0.7679, 0.7699], ["O", 0.5423, 0.4148, 0.7977]]}, "structure_after_r2scan": {"lattice_angstrom": [[9.567, 5.524, 0.0], [-9.567, 5.524, 0.0], [0.0, 0.0, 47.811]], "sites_fractional": [["Ga", 0.9956, 0.4956, 0.5847], ["Ga", 0.1679, 0.8284, 0.5897], ["Ga", 0.0049, 0.007, 0.5908], ["Ga", 0.1657, 0.3391, 0.5901], ["Ga", 0.3409, 0.6705, 0.5844], ["Ga", 0.3303, 0.1655, 0.5898], ["Ga", 0.5002, 0.4975, 0.5886], ["Ga", 0.6671, 0.837, 0.5852], ["Ga", 0.4981, 0.0, 0.5844], ["Ga", 0.6608, 0.3317, 0.5858], ["Ga", 0.8324, 0.6691, 0.5811], ["Ga", 0.8317, 0.168, 0.5845], ["N", 0.1659, 0.6622, 0.574], ["N", 0.3285, 0.997, 0.574], ["N", 0.1673, 0.1722, 0.575], ["N", 0.3355, 0.5004, 0.5742], ["N", 0.5026, 0.8362, 0.5707], ["N", 0.4966, 0.3292, 0.5733], ["N", 0.666, 0.6692, 0.5733], ["N", 0.8371, 0.0027, 0.5742], ["N", 0.6652, 0.1681, 0.5724], ["N", 0.8295, 0.5002, 0.5729], ["N", 0.0025, 0.8365, 0.5752], ["N", 0.9986, 0.333, 0.5723], ["Ga", 0.167, 0.667, 0.5328], ["Ga", 0.3322, 0.0004, 0.5333], ["Ga", 0.1673, 0.1683, 0.5341], ["Ga", 0.333, 0.4987, 0.5333], ["Ga", 0.5003, 0.8339, 0.5311], ["Ga", 0.4984, 0.3319, 0.533], ["Ga", 0.6646, 0.6664, 0.5321], ["Ga", 0.8351, 0.0006, 0.533], ["Ga", 0.6663, 0.1667, 0.5319], ["Ga", 0.8324, 0.4988, 0.5316], ["Ga", 0.0027, 0.8364, 0.5331], ["Ga", 0.0012, 0.3331, 0.5322], ["N", 0.0, 0.5, 0.5191], ["N", 0.1667, 0.8333, 0.5191], ["N", 0.0, 0.0, 0.5191], ["N", 0.1667, 0.3333, 0.5191], ["N", 0.3333, 0.6667, 0.5191], ["N", 0.3333, 0.1667, 0.5191], ["N", 0.5, 0.5, 0.5191], ["N", 0.6667, 0.8333, 0.5191], ["N", 0.5, 0.0, 0.5191], ["N", 0.6667, 0.3333, 0.5191], ["N", 0.8333, 0.6667, 0.5191], ["N", 0.8333, 0.1667, 0.5191], ["Ga", 0.0, 0.5, 0.4782], ["Ga", 0.1667, 0.8333, 0.4782], ["Ga", 0.0, 0.0, 0.4782], ["Ga", 0.1667, 0.3333, 0.4782], ["Ga", 0.3333, 0.6667, 0.4782], ["Ga", 0.3333, 0.1667, 0.4782], ["Ga", 0.5, 0.5, 0.4782], ["Ga", 0.6667, 0.8333, 0.4782], ["Ga", 0.5, 0.0, 0.4782], ["Ga", 0.6667, 0.3333, 0.4782], ["Ga", 0.8333, 0.6667, 0.4782], ["Ga", 0.8333, 0.1667, 0.4782], ["N", 0.1667, 0.6667, 0.4648], ["N", 0.3333, 1.0, 0.4648], ["N", 0.1667, 0.1667, 0.4648], ["N", 0.3333, 0.5, 0.4648], ["N", 0.5, 0.8333, 0.4648], ["N", 0.5, 0.3333, 0.4648], ["N", 0.6667, 0.6667, 0.4648], ["N", 0.8333, 1.0, 0.4648], ["N", 0.6667, 0.1667, 0.4648], ["N", 0.8333, 0.5, 0.4648], ["N", 0.0, 0.8333, 0.4648], ["N", 1.0, 0.3333, 0.4648], ["Ga", 0.1667, 0.6667, 0.4239], ["Ga", 0.3333, 1.0, 0.4239], ["Ga", 0.1667, 0.1667, 0.4239], ["Ga", 0.3333, 0.5, 0.4239], ["Ga", 0.5, 0.8333, 0.4239], ["Ga", 0.5, 0.3333, 0.4239], ["Ga", 0.6667, 0.6667, 0.4239], ["Ga", 0.8333, 1.0, 0.4239], ["Ga", 0.6667, 0.1667, 0.4239], ["Ga", 0.8333, 0.5, 0.4239], ["Ga", 0.0, 0.8333, 0.4239], ["Ga", 1.0, 0.3333, 0.4239], ["N", 0.0, 0.5, 0.4105], ["N", 0.1667, 0.8333, 0.4105], ["N", 0.0, 0.0, 0.4105], ["N", 0.1667, 0.3333, 0.4105], ["N", 0.3333, 0.6667, 0.4105], ["N", 0.3333, 0.1667, 0.4105], ["N", 0.5, 0.5, 0.4105], ["N", 0.6667, 0.8333, 0.4105], ["N", 0.5, 0.0, 0.4105], ["N", 0.6667, 0.3333, 0.4105], ["N", 0.8333, 0.6667, 0.4105], ["N", 0.8333, 0.1667, 0.4105], ["Ga", 0.0, 0.5, 0.3696], ["Ga", 0.1667, 0.8333, 0.3696], ["Ga", 0.0, 0.0, 0.3696], ["Ga", 0.1667, 0.3333, 0.3696], ["Ga", 0.3333, 0.6667, 0.3696], ["Ga", 0.3333, 0.1667, 0.3696], ["Ga", 0.5, 0.5, 0.3696], ["Ga", 0.6667, 0.8333, 0.3696], ["Ga", 0.5, 0.0, 0.3696], ["Ga", 0.6667, 0.3333, 0.3696], ["Ga", 0.8333, 0.6667, 0.3696], ["Ga", 0.8333, 0.1667, 0.3696], ["N", 0.1667, 0.6667, 0.3562], ["N", 0.3333, 1.0, 0.3562], ["N", 0.1667, 0.1667, 0.3562], ["N", 0.3333, 0.5, 0.3562], ["N", 0.5, 0.8333, 0.3562], ["N", 0.5, 0.3333, 0.3562], ["N", 0.6667, 0.6667, 0.3562], ["N", 0.8333, 1.0, 0.3562], ["N", 0.6667, 0.1667, 0.3562], ["N", 0.8333, 0.5, 0.3562], ["N", 0.0, 0.8333, 0.3562], ["N", 1.0, 0.3333, 0.3562], ["H", 0.3333, 1.0, 0.3348], ["H", 0.1667, 0.1667, 0.3348], ["H", 0.3333, 0.5, 0.3348], ["H", 0.5, 0.8333, 0.3348], ["H", 0.6667, 0.6667, 0.3348], ["H", 0.6667, 0.1667, 0.3348], ["H", 0.8333, 0.5, 0.3348], ["H", 0.0, 0.8333, 0.3348], ["H", 1.0, 0.3333, 0.3348], ["Ga", 0.025, 0.5052, 0.0005], ["Ga", 0.1667, 0.8403, 0.9989], ["Ga", 0.9917, 0.9914, 0.9985], ["Ga", 0.1661, 0.3255, 0.9969], ["Ga", 0.3152, 0.6527, 1.0], ["Ga", 0.3356, 0.1677, 0.0084], ["Ga", 0.5027, 0.5094, 0.9995], ["Ga", 0.6649, 0.8339, 0.0008], ["Ga", 0.5019, 0.001, 0.0016], ["Ga", 0.6768, 0.342, 0.9948], ["Ga", 0.8244, 0.6492, 0.9997], ["Ga", 0.8355, 0.1707, 0.0013], ["N", 0.1699, 0.6807, 0.0155], ["N", 0.3371, 0.0019, 0.0151], ["N", 0.1629, 0.1586, 0.0135], ["N", 0.3303, 0.4935, 0.0134], ["N", 0.4919, 0.8255, 0.012], ["N", 0.5055, 0.3393, 0.0108], ["N", 0.6679, 0.6691, 0.0139], ["N", 0.8302, 0.9986, 0.0137], ["N", 0.6667, 0.171, 0.0133], ["N", 0.8474, 0.4933, 0.0127], ["N", 0.9903, 0.8242, 0.0121], ["N", 0.0085, 0.3329, 0.0139], ["Ga", 0.1667, 0.6686, 0.055], ["Ga", 0.3333, 0.9976, 0.0555], ["Ga", 0.1634, 0.1661, 0.0546], ["Ga", 0.332, 0.4986, 0.0538], ["Ga", 0.4982, 0.8313, 0.0536], ["Ga", 0.5041, 0.3369, 0.0541], ["Ga", 0.6675, 0.6677, 0.0543], ["Ga", 0.833, 0.9998, 0.0541], ["Ga", 0.6672, 0.1683, 0.0537], ["Ga", 0.8359, 0.4986, 0.0535], ["Ga", 0.9984, 0.8317, 0.0532], ["Ga", 0.0016, 0.3338, 0.0541], ["N", 0.0, 0.5, 0.0677], ["N", 0.1667, 0.8333, 0.0677], ["N", 0.0, 0.0, 0.0677], ["N", 0.1667, 0.3333, 0.0677], ["N", 0.3333, 0.6667, 0.0677], ["N", 0.3333, 0.1667, 0.0677], ["N", 0.5, 0.5, 0.0677], ["N", 0.6667, 0.8333, 0.0677], ["N", 0.5, 0.0, 0.0677], ["N", 0.6667, 0.3333, 0.0677], ["N", 0.8333, 0.6667, 0.0677], ["N", 0.8333, 0.1667, 0.0677], ["Ga", 0.0, 0.5, 0.1086], ["Ga", 0.1667, 0.8333, 0.1086], ["Ga", 0.0, 0.0, 0.1086], ["Ga", 0.1667, 0.3333, 0.1086], ["Ga", 0.3333, 0.6667, 0.1086], ["Ga", 0.3333, 0.1667, 0.1086], ["Ga", 0.5, 0.5, 0.1086], ["Ga", 0.6667, 0.8333, 0.1086], ["Ga", 0.5, 0.0, 0.1086], ["Ga", 0.6667, 0.3333, 0.1086], ["Ga", 0.8333, 0.6667, 0.1086], ["Ga", 0.8333, 0.1667, 0.1086], ["N", 0.1667, 0.6667, 0.122], ["N", 0.3333, 1.0, 0.122], ["N", 0.1667, 0.1667, 0.122], ["N", 0.3333, 0.5, 0.122], ["N", 0.5, 0.8333, 0.122], ["N", 0.5, 0.3333, 0.122], ["N", 0.6667, 0.6667, 0.122], ["N", 0.8333, 1.0, 0.122], ["N", 0.6667, 0.1667, 0.122], ["N", 0.8333, 0.5, 0.122], ["N", 0.0, 0.8333, 0.122], ["N", 1.0, 0.3333, 0.122], ["Ga", 0.1667, 0.6667, 0.163], ["Ga", 0.3333, 1.0, 0.163], ["Ga", 0.1667, 0.1667, 0.163], ["Ga", 0.3333, 0.5, 0.163], ["Ga", 0.5, 0.8333, 0.163], ["Ga", 0.5, 0.3333, 0.163], ["Ga", 0.6667, 0.6667, 0.163], ["Ga", 0.8333, 1.0, 0.163], ["Ga", 0.6667, 0.1667, 0.163], ["Ga", 0.8333, 0.5, 0.163], ["Ga", 0.0, 0.8333, 0.163], ["Ga", 1.0, 0.3333, 0.163], ["N", 0.0, 0.5, 0.1764], ["N", 0.1667, 0.8333, 0.1764], ["N", 0.0, 0.0, 0.1764], ["N", 0.1667, 0.3333, 0.1764], ["N", 0.3333, 0.6667, 0.1764], ["N", 0.3333, 0.1667, 0.1764], ["N", 0.5, 0.5, 0.1764], ["N", 0.6667, 0.8333, 0.1764], ["N", 0.5, 0.0, 0.1764], ["N", 0.6667, 0.3333, 0.1764], ["N", 0.8333, 0.6667, 0.1764], ["N", 0.8333, 0.1667, 0.1764], ["Ga", 0.0, 0.5, 0.2173], ["Ga", 0.1667, 0.8333, 0.2173], ["Ga", 0.0, 0.0, 0.2173], ["Ga", 0.1667, 0.3333, 0.2173], ["Ga", 0.3333, 0.6667, 0.2173], ["Ga", 0.3333, 0.1667, 0.2173], ["Ga", 0.5, 0.5, 0.2173], ["Ga", 0.6667, 0.8333, 0.2173], ["Ga", 0.5, 0.0, 0.2173], ["Ga", 0.6667, 0.3333, 0.2173], ["Ga", 0.8333, 0.6667, 0.2173], ["Ga", 0.8333, 0.1667, 0.2173], ["N", 0.1667, 0.6667, 0.2307], ["N", 0.3333, 1.0, 0.2307], ["N", 0.1667, 0.1667, 0.2307], ["N", 0.3333, 0.5, 0.2307], ["N", 0.5, 0.8333, 0.2307], ["N", 0.5, 0.3333, 0.2307], ["N", 0.6667, 0.6667, 0.2307], ["N", 0.8333, 1.0, 0.2307], ["N", 0.6667, 0.1667, 0.2307], ["N", 0.8333, 0.5, 0.2307], ["N", 0.0, 0.8333, 0.2307], ["N", 1.0, 0.3333, 0.2307], ["H", 0.3333, 1.0, 0.252], ["H", 0.1667, 0.1667, 0.252], ["H", 0.3333, 0.5, 0.252], ["H", 0.5, 0.8333, 0.252], ["H", 0.6667, 0.6667, 0.252], ["H", 0.6667, 0.1667, 0.252], ["H", 0.8333, 0.5, 0.252], ["H", 0.0, 0.8333, 0.252], ["H", 1.0, 0.3333, 0.252], ["O", 0.3927, 0.3649, 0.9218], ["P", 0.5641, 0.6986, 0.9433], ["O", 0.8947, 0.3244, 0.8595], ["O", 0.5102, 0.8553, 0.665], ["P", 0.561, 0.1161, 0.9409], ["O", 0.5014, 0.0009, 0.9632], ["O", 0.645, 0.264, 0.956], ["La", 0.8235, 0.4283, 0.7132], ["O", 0.6468, 0.8503, 0.6233], ["O", 0.5338, 0.4875, 0.6243], ["O", 0.9113, 0.9273, 0.736], ["O", 0.5106, 0.9799, 0.6222], ["La", 0.1718, 0.4749, 0.7583], ["O", 0.1591, 0.9885, 0.8526], ["P", 0.3806, 0.3493, 0.8897], ["O", 0.6851, 0.3203, 0.6255], ["O", 0.356, 0.1177, 0.7307], ["La", 0.3714, 0.9643, 0.8305], ["O", 0.871, 0.6007, 0.8171], ["O", 0.7848, 0.6197, 0.7278], ["O", 0.7251, 0.633, 0.8601], ["O", 0.7217, 0.5278, 0.9701], ["La", 0.2724, 0.5745, 0.8442], ["P", 0.0116, 0.6675, 0.8017], ["O", 0.8537, 0.1856, 0.9644], ["O", 0.102, 0.3409, 0.8091], ["O", 0.7133, 0.7553, 0.8165], ["La", 0.4997, 0.805, 0.7124], ["O", 0.3304, 0.1539, 0.6275], ["O", 0.5191, 0.0276, 0.7173], ["O", 0.792, 0.2995, 0.8052], ["La", 0.6659, 0.4629, 0.9252], ["O", 0.3533, 0.6022, 0.7953], ["O", 0.2849, 0.2776, 0.8174], ["O", 0.6174, 0.0501, 0.8494], ["O", 0.3097, 0.4643, 0.7227], ["P", 0.119, 0.7072, 0.7089], ["O", 0.8592, 0.7989, 0.6891], ["O", 0.3921, 0.0888, 0.68], ["O", 0.3541, 0.5641, 0.6745], ["O", 0.1573, 0.7945, 0.6271], ["La", 0.8411, 0.1112, 0.8335], ["O", 0.1014, 0.526, 0.8839], ["O", 0.6584, 0.8328, 0.9608], ["O", 0.7664, 0.4391, 0.7652], ["O", 0.0522, 0.0401, 0.6925], ["O", 0.4704, 0.8658, 0.7982], ["La", 0.7158, 0.4113, 0.8471], ["La", 0.2242, 0.4695, 0.9306], ["O", 0.9454, 0.4669, 0.6234], ["La", 0.1753, 0.9647, 0.6576], ["O", 0.2761, 0.1894, 0.884], ["O", 0.3457, 0.73, 0.7542], ["La", 0.713, 0.6365, 0.7766], ["P", 0.2668, 0.4333, 0.6921], ["O", 0.6586, 0.6736, 0.924], ["O", 0.0024, 0.5264, 0.7879], ["O", 0.0446, 0.1439, 0.8602], ["P", 0.1445, 0.2354, 0.7992], ["P", 0.8219, 0.3282, 0.6355], ["O", 0.2724, 0.3071, 0.6799], ["La", 0.4903, 0.3418, 0.6588], ["La", 0.0047, 0.1853, 0.659], ["O", 0.1906, 0.9016, 0.9635], ["P", 0.6824, 0.7338, 0.8481], ["O", 0.8423, 0.4441, 0.8959], ["La", 0.1735, 0.5934, 0.6528], ["La", 0.1497, 0.0078, 0.7539], ["O", 0.4474, 0.126, 0.9248], ["P", 0.4151, 0.2609, 0.8065], ["P", 0.5163, 0.8529, 0.6342], ["O", 0.3491, 0.7947, 0.8611], ["O", 0.3827, 0.7157, 0.6226], ["O", 0.0179, 0.0215, 0.6288], ["O", 0.8309, 0.2013, 0.6235], ["O", 0.007, 0.7635, 0.7793], ["O", 0.19, 0.2601, 0.7684], ["O", 0.1818, 0.2909, 0.9597], ["O", 0.4541, 0.7129, 0.9263], ["O", 0.2597, 0.7358, 0.6963], ["P", 0.8544, 0.3858, 0.7791], ["O", 0.611, 0.6709, 0.7053], ["O", 0.4766, 0.5739, 0.9636], ["P", 0.7342, 0.6522, 0.7002], ["O", 0.1459, 0.7266, 0.8181], ["O", 0.9698, 0.3091, 0.91], ["O", 0.3452, 0.1249, 0.7897], ["O", 0.9854, 0.996, 0.9607], ["O", 0.5828, 0.2767, 0.706], ["O", 0.7561, 0.8833, 0.8621], ["P", 0.9533, 0.4006, 0.8878], ["P", 0.4617, 0.1227, 0.7095], ["O", 0.8388, 0.3254, 0.6666], ["O", 0.1094, 0.3965, 0.689], ["O", 0.7153, 0.5402, 0.6795], ["O", 0.481, 0.231, 0.8321], ["O", 0.6477, 0.0818, 0.9205], ["O", 0.3144, 0.4324, 0.879], ["O", 0.0502, 0.0024, 0.8999], ["O", 0.5243, 0.6814, 0.8535], ["O", 0.171, 0.549, 0.9713], ["O", 0.0306, 0.085, 0.8027], ["La", 0.208, 0.0722, 0.9385], ["O", 0.5245, 0.3837, 0.8794], ["P", 0.4417, 0.7438, 0.7794], ["P", 0.9043, 0.9461, 0.7048], ["P", 0.1185, 0.07, 0.8716], ["O", 0.1409, 0.3691, 0.6266], ["O", 0.1274, 0.8436, 0.7172], ["O", 0.0141, 0.6353, 0.6842], ["O", 0.906, 0.3236, 0.7567], ["La", 0.551, 0.8839, 0.8834], ["O", 0.0667, 0.5949, 0.7319], ["La", 0.8709, 0.0709, 0.932], ["O", 0.8101, 0.0, 0.6949], ["O", 0.5719, 0.7507, 0.7657], ["O", 0.522, 0.4007, 0.7943]]}, "definitions": "The barrier for holes is the channel's valence edge less the insulator's, and that for electrons is the insulator's conduction edge less the channel's. By our own rule, the glass's valence edge passes over one filled level for every 20 anions, which in oxides usually puts it 0.2 to 0.7 eV under the highest, and with nitrogen can put it further. Its conduction edge passes over up to as many empty levels that are spread over fewer than ten atoms.", "run_times": ["r²SCAN and HSE06 on the channel's crystal (4 atoms): 11 s on 16 vCPUs (Intel Xeon).", "melt, quench and vibrations of the glass with PET-MAD, 6 runs (102 atoms): 2,076 to 2,611 s each on 4 vCPUs (AMD EPYC).", "r²SCAN relaxation of the glass in the DFT code, 6 runs (102 atoms): 250 to 768 s each on 16 vCPUs (AMD EPYC, Intel Xeon).", "levels of the glass in the DFT code, once with HSE06 and twice with dielectric-dependent PBE0, 6 runs (102 atoms): 249 to 305 s each on 16 vCPUs (AMD EPYC).", "melt and quench of the insulator on the channel with PET-MAD, 10 runs (285 atoms): 824 to 2,531 s each on 16 vCPUs (AMD EPYC, Intel Xeon).", "r²SCAN relaxation of the stack in the DFT code, 10 runs (375 atoms): 431 to 1,050 s each on 16 vCPUs (AMD EPYC, Intel Xeon)."]}